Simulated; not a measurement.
{"formula": "Zr4MnZn3", "space_group": "P4/mmm", "property": "Bader charges", "method": {"name": "r²SCAN, with Bader's analysis of the density", "program": "our DFT code", "known_error": "In our tests on over 100 crystals, our DFT code's and VASP's mean charges of an element differed by 0.01 e in the median, and by about 0.3 e at most, in perchlorates, where our DFT code's match a calculation with all the electrons."}, "notes": ["A Bader charge is not an oxidation state: in a salt it's usually smaller, and in an alloy it also counts how the atoms share the space.", "Our own script averages the atoms' charges, and gives any maximum of the density on a bond between two like atoms of a non-metal or metalloid to those atoms.", "Electrons between the atoms, as in an electride, count as an atom's unless the density has a maximum there.", "The remaining notes are on the crystal's structure and ground state.", "r²SCAN can give a metal moments that are too large, or that the real one lacks, and can choose the wrong order."], "caution": "The crystal's structure or ground state is in some doubt; see the notes after the results.", "values": {"mean_charges_e": {"Zr": 1.09, "Mn": -0.99, "Zn": -1.12}, "mean_basin_volumes_Å3": {"Zr": 16.9, "Mn": 20.3, "Zn": 20.0}}, "structure": {"cell": {"a": 3.313, "c": 13.476}, "sites": [["Zr", "2g", 0, 0, 0.1258], ["Zr", "2g", 0, 0, 0.3759], ["Mn", "1c", 0.5, 0.5, 0], ["Zn", "1d", 0.5, 0.5, 0.5], ["Zn", "2h", 0.5, 0.5, 0.2524]], "relaxed_in": "r²SCAN", "starting_structure": "a calculated one from the Alexandria database"}, "ground_state": {"method": "r²SCAN", "program": "our DFT code", "energy_above_hull_meV_per_atom": 39, "magnetic_order": "ferromagnetic", "kind_of_order_is_decided_in_this_method": false}, "notes_on_the_results": {"notes": ["The remaining notes are on the crystal's structure and ground state.", "The magnetic order is undecided, since the lowest states are too close to rank with confidence."]}, "run_times": {"this_property": ["Our DFT code, r²SCAN single point with Bader charges (8 atoms, 576 k-points, spin-polarised): 84 s on 4 vCPUs (AMD EPYC)."]}}